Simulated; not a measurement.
{"formula": "VGeSb", "space_group": "P4/nmm", "property": "orbital make-up of the electronic states", "method": {"name": "r²SCAN, with Löwdin's projections of the states", "program": "our DFT code", "known_error": "In our tests on 61 crystals, our DFT code and VASP agreed within 0.05 eV on a centre and 1 point on a share nine times in ten, but another choice of orbitals often changes a share by 10 to 60% of itself, and typically moves a centre by 0.1 eV, or by 0.3 for an early metal's d and 0.7 for a metal's p."}, "notes": ["Our DFT code projects the states on free atoms' orbitals, made orthogonal by Löwdin's method, and our own script averages over energy, so counts and shares are approximate.", "A shell's centre is the mean energy of the middle 80% of its filled states, over all its element's atoms, and its marks are the means around their 10% and 90% points. Its count includes its share of the bonds, so a formally empty shell has one too.", "Energies are from the Fermi level, and states are counted down to −17 eV. A shell may have gaps between its marks, so its centre is a mean and needn't be a level. Weight in a distant band can pull a mark far out, and the centre too.", "Densities of states are of both spins, and are converged to about 5%, except beside narrow peaks and in dips. Those at the Fermi level are averaged over about 0.1 eV, so beside a steep edge they take in its tail.", "The rest of the states lies in shells that aren't named, such as most elements' outer s, or in no orbital, as between the atoms. Most metals' empty p shells aren't projected on, so their neighbours' counts and shares take in part of that weight.", "These states are calculated without spin–orbit coupling, which would split Sb 5p."], "structure": {"origin_choice": 2, "cell": {"a": 3.633, "c": 7.859}, "sites": [["V", "2c", 0.25, 0.25, 0.2437], ["Ge", "2a", 0.75, 0.25, 0], ["Sb", "2c", 0.25, 0.25, 0.6182]], "relaxed_in": "r²SCAN", "starting_structure": "a calculated one from the Alexandria database"}, "values": {"filled_shells": {"V 3d": {"electrons_per_atom": 4.1, "centre_eV": -1.79, "lower_mark_eV": -5.0, "upper_mark_eV": -0.4}, "Ge 4s": {"electrons_per_atom": 1.3, "centre_eV": -9.26, "lower_mark_eV": -12.8, "upper_mark_eV": -4.1}, "Ge 4p": {"electrons_per_atom": 2.8, "centre_eV": -4.38, "lower_mark_eV": null, "upper_mark_eV": -1.6}, "Sb 5s": {"electrons_per_atom": 1.6, "centre_eV": -9.75, "lower_mark_eV": -12.3, "upper_mark_eV": -5.0}, "Sb 5p": {"electrons_per_atom": 3.4, "centre_eV": -3.7, "lower_mark_eV": -7.8, "upper_mark_eV": -1.5}}, "states_at_the_fermi_level_per_eV_per_atom": 0.26, "mean_states_per_eV_per_atom_in_ranges_from_the_fermi_level": {"−1.5 to 0 eV": 0.56, "−0.3 to 0 eV": 0.37, "0 to 0.3 eV": 0.19, "0 to 1.5 eV": 0.8}, "shares_at_the_fermi_level_percent": {"V 3d": 87, "Sb 5p": 6, "Ge 4p": 4, "the rest": 3}, "states_at_the_fermi_level_per_eV_per_atom_of_its_element": {"V 3d": 0.68, "Ge 4s": 0.003, "Ge 4p": 0.027, "Sb 5s": 0.001, "Sb 5p": 0.046}}, "ground_state": {"method": "r²SCAN", "program": "our DFT code", "energy_above_hull_meV_per_atom": 60, "magnetic_order": "none"}, "notes_on_the_results": {"notes": ["Part of Ge 4p lies far down, among the s bands, which pull its lower mark down to −10.2 eV, so that isn't given as a value.", "Within 1.5 eV of the Fermi level the density of states, per eV and atom and averaged over about 0.1 eV, is highest (1.96) at +1.05 eV. It stays above half of that from +0.83 to +1.43 eV. Within 1.5 eV of the Fermi level it is lowest (0.18) at +0.20 eV."]}, "run_times": {"this_property": ["Our DFT code, r²SCAN single point with density of states (6 atoms, 500 k-points, 2,916-point k-mesh for the density of states): 32 s on 4 vCPUs (AMD EPYC)."]}}